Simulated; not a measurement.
{"formula": "Ag2HgSnTe3S", "space_group": "Cm", "property": "surface energy and band edges", "of": {"face": "(1 1 -1)", "terminations": ["half a plane of Hg, with S at 0.86 Å beneath it as cut", "half a plane of Hg, with Te at 0.51 Å beneath it as cut"]}, "method": {"name": "r²SCAN+rVV10 on a slab", "program": "dft"}, "notes": ["The cut leaves half of one plane on each side, and a face that ends in a whole plane can have very different values.", "The cut breaks 3.4 Hg–Te (2.80 to 2.82 Å), 2.3 Ag–S (2.49 Å), 2.3 Ag–Te (2.81 Å) and 1.1 Hg–S (2.75 Å) bonds per nm², for the two new faces together.", "The slab's two sides differ, so its energy and stress are their means, and any pair of numbers is in the order of the terminations.", "The slab is bare and stoichiometric. A learned potential (PET-OMat) chose its cut and starting positions, from which r²SCAN+rVV10 relaxed it, with its middle held.", "The values leave out spin–orbit coupling.", "The remaining notes are on the crystal's structure and ground state.", "The ground state's two gaps alone don't show whether spin–orbit coupling has inverted the bands.", "r²SCAN+rVV10 puts Cu's and Ag's filled d levels too high, so such a compound's gap is typically 0.6 to 1.1 eV too narrow, and can close."], "caution": "Some of these results are doubtful; see the notes after them.", "values": {"mean_surface_energy_J_per_m2": null, "ionisation_energy_eV": null, "electron_affinity_eV": null}, "structure": {"cell": {"a": 8.739, "b": 8.94, "c": 7.628, "beta": 124.69}, "sites": [["Ag", "4b", 0, 0.219, 0], ["Hg", "2a", 0.5279, 0, 0.4713], ["Sn", "2a", 0.0243, 0, 0.4622], ["Te", "2a", 0.6351, 0, 0.1879], ["Te", "4b", 0.1214, 0.2446, 0.7298], ["S", "2a", 0.1451, 0, 0.2423]], "relaxed_in": "r²SCAN+rVV10", "starting_structure": "a calculated one from the Open Quantum Materials Database", "slab": {"atoms": 64, "thickness_A": 22.3, "surface_cell": {"a": 7.66, "b": 11.75, "gamma": 77.0}}}, "ground_state": {"method": "r²SCAN+rVV10", "program": "dft", "energy_above_hull_meV_per_atom": 46, "magnetic_order": "none"}, "notes_on_the_results": {"notes": ["More than 3.5 Å below the face, neighbouring atoms move 0.6 Å against each other as the slab relaxes, so it may no longer be a piece of this crystal. So its figures are unreliable, and none is given as a value."], "on_the_method": {"known_error": "None applies, since it gives no value."}}, "run_times": {"this_property": ["The learned potential PET-OMat, first guess at the structure, which DFT may not use (8 atoms): 14 s on 4 vCPUs (AMD EPYC).", "The learned potential PET-OMat, screening and relaxations of candidate slabs, 4 runs (at most 128 atoms): from 54 s (1 face) to 3.4 min (13 faces) on 16 vCPUs, summing to 6.7 min.", "r²SCAN+rVV10 single point, 27 runs: from 23 s (24 atoms, 9 k-points, cell with vacuum) to 6.1 min (64 atoms, 36 k-points, cell with vacuum) on 16 vCPUs (AMD EPYC), summing to 53 min.", "r²SCAN+rVV10 single point, 3 runs (8 atoms): from 30 s (128 k-points) to 41 s (140 k-points) on 4 vCPUs (AMD EPYC), summing to 1.8 min.", "r²SCAN+rVV10 relaxation in a fixed cell, 10 runs (cell with vacuum): from 46 s (24 atoms, 9 k-points, 7 steps) to 6.8 min (64 atoms, 8 k-points, 14 steps) on 16 vCPUs (AMD EPYC), summing to 25 min.", "r²SCAN+rVV10 single point with band energies, 5 runs (cell with vacuum): from 79 s (32 atoms, 20 k-points, bands at 20 k-points) to 5.0 min (64 atoms, 15 k-points, bands at 17 k-points) on 16 vCPUs (AMD EPYC), summing to 18 min.", "r²SCAN+rVV10 single point with band energies (8 atoms, 75 k-points, bands at 1 k-point): 18 s on 4 vCPUs (AMD EPYC).", "HSE06 single point with band energies, 2 runs (8 atoms, 75 k-points): 50 s (bands at 4 k-points) and 64 s (bands at 5 k-points) on 16 vCPUs.", "HSE06 single point, 3 runs: from 96 s (8 atoms, 75 k-points) to 19 min (24 atoms, 9 k-points, cell with vacuum) on 16 vCPUs, summing to 35 min.", "HSE06 single point (48 atoms, 6 k-points, cell with vacuum): 57 min on 32 vCPUs (AMD EPYC).", "Together these used 68 vCPU-hours.", "These runs were for 6 cuts of its faces together."]}}